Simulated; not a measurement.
{"formula": "CuMg30VO32", "space_group": "Pmmm", "property": "magnetic ground state among collinear orders", "method": {"name": "r²SCAN+U (U = 1 eV on V)", "program": "dft", "known_error": "On oxides and halides with a U in our tests, it told rightly whether a magnet has a net moment or is an antiferromagnet in 158 of 184, missed measured ordered moments by 0.3 μB on average, and gave an order to 10 of 11 that really have none. Its competing phases and elements may have used any of our builds. Put on one zero, their energies agreed within 0.13 meV per atom in nine of ten, but about one magnetic run in fifty ended in another state."}, "notes": ["The moments are spins alone, and a site's is that within a sphere whose radius is about 0.4 of its atom's shortest bond.", "r²SCAN binds monovalent Cu in oxides too weakly against divalent Cu and the metal, by about 0.1 eV for each Cu atom in our test against measurement. So it makes Cu₂O unstable against CuO and Cu, though the real one is stable.", "In our tests on oxides, the gap in r²SCAN with a U missed measured ones by 0.5 eV on average, and was about as often too wide as too narrow.", "With a U, an order of the d orbitals can distort a crystal far more than it really does."], "caution": "Some of these results are doubtful; see the notes after them.", "structure": {"cell": {"a": 8.412, "b": 8.428, "c": 8.436}, "sites": [["Cu", "1a", 0, 0, 0], ["Mg", "1b", 0.5, 0, 0], ["Mg", "1d", 0.5, 0, 0.5], ["Mg", "1e", 0, 0.5, 0], ["Mg", "1f", 0.5, 0.5, 0], ["Mg", "1g", 0, 0.5, 0.5], ["Mg", "1h", 0.5, 0.5, 0.5], ["Mg", "4u", 0, 0.2502, 0.2461], ["Mg", "4v", 0.5, 0.25, 0.249], ["Mg", "4w", 0.2501, 0, 0.2447], ["Mg", "4x", 0.2498, 0.5, 0.2488], ["Mg", "4y", 0.2481, 0.2484, 0], ["Mg", "4z", 0.2503, 0.2518, 0.5], ["V", "1c", 0, 0, 0.5], ["O", "2i", 0.261, 0, 0], ["O", "2j", 0.2444, 0, 0.5], ["O", "2k", 0.2515, 0.5, 0], ["O", "2l", 0.2502, 0.5, 0.5], ["O", "2m", 0, 0.2608, 0], ["O", "2n", 0, 0.2501, 0.5], ["O", "2o", 0.5, 0.2512, 0], ["O", "2p", 0.5, 0.2489, 0.5], ["O", "2q", 0, 0, 0.2676], ["O", "2r", 0, 0.5, 0.2524], ["O", "2s", 0.5, 0, 0.2536], ["O", "2t", 0.5, 0.5, 0.2512], ["O", "8A", 0.2494, 0.249, 0.2505]], "relaxed_in": "r²SCAN+U (U = 1 eV on V)", "starting_structure": "a calculated one from the Materials Project"}, "values": {"magnetic_order": "ferromagnetic", "kind_of_order_is_decided_in_this_method": false, "net_moment_μB_per_formula_unit": 2.0, "magnetisation_T": 0.039, "site_moments_μB": {"V": 1.52}}, "ground_state": {"method": "r²SCAN+U", "program": "dft", "energy_above_hull_meV_per_atom": 30}, "notes_on_the_results": {"notes": ["The crystal's structure is within 0.1 Å of space group P4/mmm.", "The crystal's relaxation began in space group P4/mmm with 64 atoms in the primitive cell, and didn't keep that symmetry.", "The magnetic order is undecided, since the lowest states are too close to rank with confidence. One of them has opposed spins and no net moment, and the values are for another. The spins lie 8.4 Å or more apart and hardly couple, so they would be paramagnetic at all but the lowest temperatures.", "This is the lowest state found from nine collinear starts. With the full k-points, and relaxed only where that promised a gain, the best other state, in which the share of V–V pairs that are opposed is none at 8.41 Å and half at 8.43 Å, lies within 0.1 meV per V of it.", "The electrons with a U may settle in several states, and this is the lowest that a search found in this cell. The orbitals with a U have less symmetry than the starting structure, and the atoms were free to follow. A run that starts from free atoms' orbitals, with high parallel spins, ends instead in a metal. That lies 5 meV per atom above the lowest state that a search of the orbitals finds, with both on a starting guess that a learned potential had relaxed and DFT hadn't."]}}